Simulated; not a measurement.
{"fragment": "SiH4", "formula": "SiH4", "covered_by": "I*, 8 in the cell, or 5.9 a nm²", "face": "C54-TiSi₂(111)", "about": "Part of a network of reactions for the thermal atomic layer deposition of TiSi2 on itself. The slab was cut from the crystal at rev-vdW-DF2's lattice (a = 4.805, b = 8.267, c = 8.541 Å), and is 6.9 Å thick, with its lowest 42% of atoms held and Si outermost. In rev-vdW-DF2 it had the lowest surface energy of 26 endings of 9 low-index faces that aren't polar, each in its smallest cell, at chemical potentials midway between those of the film's equilibria with its two neighbouring solids. In rev-vdW-DF2's tests of this slab with Cl, CO and an adatom, a finer k-mesh than the energies' moved an energy of adsorption by up to 0.01 eV (1.1%), a wider cell (where the site was the same) by 0.006 eV (0.5%), and more held layers by 0.04 eV (3.5%), where the percentages are of those energies' mean size. The film is taken to be this form of the crystal, though it may grow in another, or be amorphous.", "method": "Plane-wave PAW DFT in our DFT code. rev-vdW-DF2 made the structures and vibrations, from starts that learned potentials proposed, and r²SCAN+rVV10, optB88-vdW and RPBE are single points on those structures. optB88-vdW is close kin to rev-vdW-DF2, so their agreement shows little. RPBE has no dispersion, so it binds large fragments too weakly, to the slab and to each other. A star marks what is adsorbed. Energies are electronic, with no zero-point energy unless they say so. PET-MAD ran with D3 dispersion. The slab is Ti24Si48, with its lowest 30 atoms held, in a cell of 1.36 nm² by 25 Å, with a dipole correction. Its k-mesh is 2×2 shifted for structures and 3×3 for energies, which are extrapolated from a Gaussian smearing of 0.2 eV. Each energy had a search for lower electronic states. rev-vdW-DF2's also tested for a magnet, and the other methods have spin only where it found one. In a bond or a structure the slab's atoms are marked (s) and the layer's (l), and z is from the slab's highest atom under the layer alone. Atoms count as bonded within 1.22 times the sum of their covalent radii plus 0.1 Å, and hollows of different stacking aren't told apart. Wavenumbers are with the slab held still, so by the reduced mass the stretch of a bond to one of its atoms is too low, by up to about half where that atom is much the lighter. The layer is held still too, so the stretch of a heavy atom's bond to one of its light atoms can be several times too low. The layer's copies are spectators, and whatever the equation names is added to them. Every structure has that same count, which stay whole on the slab but are arranged anew, and its energy is taken against the layer alone, as its own search arranged it, which needn't be the lowest way. What is added can squeeze the spectators into the rest of a small cell, which can cost more than on a wide face at this coverage. Only a metal atom that is added, bare or in a complex, may bond to spectators, and not if one of its ligands is their like. Any other bond to one counts as another species, and so as another step. Whether such a layer would form, or last at a process's temperature, isn't tested here.", "the_layer_alone_in_rev-vdW-DF2": {"copies_by_their_bonds": {"I to 1 Si and 1 Ti": 6, "I to 1 Si": 2}}, "known_errors": ["Against 9 binding energies of H, O and small molecules on Ru, Rh and Ir, derived from measurements, the mean absolute error was 0.33 eV (29% of the mean size) in rev-vdW-DF2, 0.49 (43%) in r²SCAN+rVV10, 0.33 (29%) in optB88-vdW and 0.29 (25%) in RPBE. In rev-vdW-DF2, all of them were too strong. RPBE's error is mostly that of NH₃ and two alkanes, which it binds too weakly or not at all. In rev-vdW-DF2, 7 differences between them of over 0.2 eV (0.61 on average) were 25% off, and 100% had the right sign. So rev-vdW-DF2 missed our pass mark (0.2 eV and 25%, with differences under 50% off and 85% right in sign). Trends between faces are barely tested. No measured case had a halogen, a precursor or a large ligand, or was on Mo or a compound.", "That check is of clean faces. Among spectators only two values were checked, water's binding among O on Ru and CO's barrier to burning among O on Rh (with 0.44 of a layer, against the measured 0.5), and the mean absolute error was 0.18 eV (20% of the mean size) in rev-vdW-DF2, 0.33 (37%) in r²SCAN+rVV10, 0.18 (21%) in optB88-vdW and 0.27 (30%) in RPBE. These are too few for a pass.", "A lower arrangement may exist. A fragment that is no step's reactant has seldom had such a start.", "Of 161 random states and tops on covered faces, a search twice as long from another seed found one lower by over 0.1 eV for 29 (18%), by 1.12 eV at most, and only a higher one for 25. It found one for 1 of the 2 that had none.", "In 14 random cases with no spin in the narrower cells, VASP's r²SCAN+rVV10 gave the saddles' heights over their two ends within 0.008 eV of this program's on average (1.0% of their mean size), and 0.04 eV at worst."], "search": "The learned potential PET-MAD relaxed 112 starts, and then 64 changes to the lowest. The starts brought the free molecule down onto the layer or into a hole in it, or took its poses from the clean face, so a lower form may lie behind a barrier. One more had DFT's state on the clean face, held while the spectators settled. Some were set aside, as a spectator rose out of contact with the slab (1 start). Another learned potential relaxed the lowest again. DFT relaxed 7 of the proposed structures.", "reaction": "SiH4(g) → SiH4*", "its_energy_eV": {"covered": {"rev-vdW-DF2": -0.26, "r²SCAN+rVV10": -0.21, "optB88-vdW": -0.35, "RPBE": 0.31, "range": "0.66 eV, 234% of their mean size (0.14 eV without RPBE)", "signs": "differ, but only by RPBE's"}}, "in_rev-vdW-DF2": {"bonded": "it lies clear of the slab", "bonds_to_the_slab_Å": "none, and the nearest contact is 2.81 Å", "own_bonds_Å": {"Si1–H2": 1.5, "Si1–H3": 1.49, "Si1–H4": 1.49, "Si1–H5": 1.49}, "bader_charge_e": -0.02, "bader_charges_e": {"Si1": 2.61, "H2": -0.66, "H3": -0.66, "H4": -0.66, "H5": -0.65}, "work_function_eV": {"the_layer_alone": 4.99, "with_it": 4.99}, "wavenumbers_cm-1": "49 52 68 85 129 146 872 875 877 937 939 2126 2163 2174 2181", "to_the_nearest_spectators_Å": ["H5–I(l) 3.79", "Si1–I(l) 4.22", "Si1–I(l) 4.24"], "structure_Å": "Si1 0.00 0.00 3.51; H2 -0.04 -0.11 2.01; H3 0.08 -1.37 4.09; H4 -1.24 0.68 3.97; H5 1.19 0.80 3.91; I(l) 3.04 3.75 2.42; I(l) -0.79 3.67 1.58; I(l) -3.79 -0.02 1.60"}, "notes": ["So that value says nothing of the layer's effect, and isn't given."], "run_times": ["a search for a fragment's layers with the learned potential PET-MAD (90 atoms): 1,979 s on 16 vCPUs (AMD EPYC).", "anneals by molecular dynamics, and relaxations with a learned potential, and not DFT (80 atoms): 102 s on one shared H100.", "relaxations with a learned potential, and not DFT, 2 runs (80 to 85 atoms): 1 s each on one shared H100.", "rev-vdW-DF2 relaxation of a slab in our DFT code, 12 runs (80 to 85 atoms): 59 to 663 s each on 16 vCPUs (AMD EPYC, Intel Xeon).", "rev-vdW-DF2 single point on a slab in our DFT code, with a search for lower electronic states, 4 runs (80 to 85 atoms): 37 to 368 s each on 16 vCPUs (AMD EPYC).", "a search for a fragment's poses with the learned potential PET-MAD (77 atoms): 201 s on 16 vCPUs (AMD EPYC).", "a search for a fragment's poses among spectators with the learned potential PET-MAD (85 atoms): 344 s on 16 vCPUs (Intel Xeon).", "a search for spectators' places around a held fragment with the learned potential PET-MAD (85 atoms): 157 s on 16 vCPUs (Intel Xeon).", "r²SCAN+rVV10 single point on a slab in our DFT code, with a search for lower electronic states, 2 runs (80 to 85 atoms): 123 to 195 s each on 16 vCPUs (AMD EPYC).", "optB88-vdW single point on a slab in our DFT code, with a search for lower electronic states, 2 runs (80 to 85 atoms): 45 to 52 s each on 16 vCPUs (AMD EPYC).", "RPBE single point on a slab in our DFT code, with a search for lower electronic states, 2 runs (80 to 85 atoms): 40 to 59 s each on 16 vCPUs (Intel Xeon).", "rev-vdW-DF2 force constants of an adsorbate by finite differences in our DFT code (85 atoms): 388 s on 16 vCPUs (AMD EPYC)."]}